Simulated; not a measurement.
{"title": "Electromigration barriers: the Al vacancy on Al3Sc(210)", "crystal": {"formula": "Al3Sc", "structure": "L12", "space group": "Pm-3m (221)", "r²SCAN conventional cell's edges in Å, and its angles": [4.087, 4.087, 4.087, 90.0, 90.0, 90.0]}, "face": "An ideal cut, bare and relaxed, with no search for a reconstruction or segregation. It has Al outermost. Of this plane's 2 ideal cuts it's the lowest in r²SCAN, at the exact composition. Those cuts are all between whole layers. A face with only part of its top layer wasn't among them, and can be lower.", "method": "Plane-wave PAW DFT, in a periodic slab of 88 atoms, 9.1 Å thick, with its lowest layers held, about 15 Å of vacuum and a dipole correction, at the perfect crystal's lattice at 0 K, with no spin–orbit coupling or zero-point energy. The learned potential PET-MAD proposed the starting structures, and gives none of the values. Structures and vibrations are r²SCAN's, without spin, with 0.25 eV of Gaussian smearing and k-points about 0.26 Å⁻¹ apart. Energies are single points on an interpolated mesh that is twice as fine, extrapolated from 0.15 eV of smearing to none, each with a search for lower electronic and magnetic states at 0.38 Å⁻¹. PBEsol and RPBE take those structures, scaled to their own volumes of the crystal. The smooth cutoff's middle is 360 eV in r²SCAN and 360 eV in the others. The vibrations of form 3, form 2, form 4, form 6, form 5 and the saddle of hop 4 were run separately, in 22 minutes on an H100, and aren't among its listed runs.", "lab_check": "This method missed its lab check. The main method differed from 11 measured barriers of a metal's own adatom, on faces of Al, Cu, Ir, Rh and W, by 22% on average (9 too high), and gave no value for 1 more. Our limit for passing is 20%. Vacancies, formation energies and compounds' faces are unchecked.", "our_tests": "In r²SCAN, on pure metals, larger slabs moved 47 defects' easiest barriers on average by 5% of their mean size (0.29 eV at most, and 8 by over 10%), their formation energies by 10% (0.22 eV, and 22), and 39 activation energies by 4% (0.28 eV, and 7). Denser k-points moved barriers and activation energies by under 1% on average, and δD's prefactor by up to twofold. Compounds' faces weren't tested so. A search can miss a lower form or route. ", "about": "As this defect travels it carries 1 Al atom the other way. A migration barrier is the highest saddle of the lowest route found on which the defect advances without end, over the lowest form that has the same atoms, which needn't lie on that route. How much it carries depends on its number too, so the activation energy adds its formation energy, with atoms taken from or given to the bulk. That is an effective energy at 300 °C, with the chemical potentials that the bulk's single defects set at the exact composition. δD is its number per area in equilibrium, with its vibrations' entropy, times its diffusion coefficient and an atom's volume, on a terrace with no steps or thermal expansion. Neither δD nor the activation energy is given where it forms for under 0.15 eV in this slab, since a face with so cheap a defect wouldn't stay as it was cut. Rates are from classical harmonic transition-state theory, with the forms in equilibrium with each other, and are poor for barriers under about 0.15 eV. All methods use r²SCAN's vibrations of all the free atoms, in which any mode under 1.0 THz counts as that, but for a saddle's unstable one. Diffusion is that of a walk on the listed hops. A hop with no prefactor of its own takes that of r²SCAN's limiting one, and a form with no vibrations of its own takes the entropy of r²SCAN's lowest. The walk's count of parallel paths can be threefold off. The temperatures stand for a working chip, an accelerated test and the hottest step in making its wiring, at zero pressure. The current's force isn't calculated here. Lengths are in Å, volumes in Å³, charges in e and moments in μB. Bader charges are rough, and are left out where the program found their basins unstable. In r²SCAN the Al vacancy on (210) rests at 0 K as 2 × Al vacancy and Al adatom, which is 0.00 eV lower, and its barrier counts from there.", "search": {"about": "The potential tried hops of near atoms of either element into an empty site, and of two in a chain where one alone fell back. The defect had to stay within about 5 Å across, with at most three further misplaced atoms or empty sites, and no deeper than 1.6 Å. It sought no saddle over 7 eV. r²SCAN screened the likely hops by single points, and refined the lowest routes by climbing-image elastic bands.", "on the potential": {"forms": 16, "elastic bands": 62}, "in r²SCAN": {"single points": 22, "relaxations": 8, "elastic bands": 6}}, "effective formation energy of its lowest form, eV": {"r²SCAN": 0.01, "PBEsol": 0.05, "RPBE": 0.0, "spread": "0.04 eV"}, "supercell": [[8.1733, -9.138, 0.0], [8.1733, 9.138, 0.0], [0.0, 0.0, 24.0]], "top layers of the clean face, in r²SCAN": {"Al": {"mean Bader charge": -0.32}, "Sc": {"mean Bader charge": 1.35}}, "forms, with energies over each method's lowest": [{"form": 1, "energy, eV": {"r²SCAN": 0.0, "PBEsol": 0.06, "RPBE": 0.0}, "in r²SCAN": {"parts": [{"part": "Al vacancy", "site's depth under the top": 0.0, "neighbours": {"Al": "2 at 2.73, 1 at 2.79, 1 at 2.88, 1 at 2.90", "Sc": "1 at 2.95, 1 at 2.97"}, "neighbours in the perfect cell": {"Al": "1 at 2.73, 2 at 2.76, 1 at 2.82", "Sc": "2 at 2.92"}, "neighbours' mean Bader charges": {"Al": -0.33, "Sc": 1.34}}, {"part": "Al vacancy", "site's depth under the top": 0.1, "neighbours": {"Sc": "1 at 2.76, 1 at 2.93", "Al": "2 at 2.83, 2 at 2.89"}, "neighbours in the perfect cell": {"Al": "4 at 2.80", "Sc": "1 at 2.87, 1 at 2.92"}, "neighbours' mean Bader charges": {"Sc": 1.32, "Al": -0.43}}, {"part": "Al adatom", "height over the top": 0.58, "straight beneath": "Sc, 8.8 down", "neighbours": {"Al": "1 at 2.64, 3 at 2.67, 1 at 2.73"}, "Bader charge": -0.12}], "the parts' distances from each other": [4.8, 2.88, 4.92], "structure": {"elements, in order": "Al24Sc8Al43Sc12", "positions": [[8.1733, -6.3966, 6.5], [10.2166, -1.8276, 6.5], [2.0433, 0.9138, 7.4138], [8.1733, -0.9138, 8.3276], [10.2166, -5.4828, 8.3276], [10.2166, -2.7414, 9.2414], [4.0866, 2.7414, 6.5], [14.3032, -1.8276, 6.5], [6.13, 0.9138, 7.4138], [12.2599, -0.9138, 8.3276], [6.13, 3.6552, 8.3276], [6.13, 6.3966, 9.2414], [8.1733, 2.7414, 6.5], [2.0433, -1.8276, 6.5], [10.2166, 0.9138, 7.4138], [8.1733, 8.2242, 8.3276], [10.2166, 3.6552, 8.3276], [10.2166, 6.3966, 9.2414], [12.2599, 2.7414, 6.5], [6.13, -1.8276, 6.5], [14.3032, 0.9138, 7.4138], [4.0866, -0.9138, 8.3276], [6.13, -5.4828, 8.3276], [6.13, -2.7414, 9.2414], [8.1733, -3.6552, 7.4138], [8.1733, -7.3104, 9.2414], [12.2599, -3.6552, 7.4138], [4.0866, 1.8276, 9.2414], [8.1733, 5.4828, 7.4138], [8.1733, 1.8276, 9.2414], [4.0866, -3.6552, 7.4138], [12.2599, 1.8276, 9.2414], [8.1719, -4.5636, 10.1425], [2.0408, -0.0008, 10.1636], [10.2164, -6.3971, 11.0924], [8.1822, -8.2189, 12.0546], [10.2134, -3.6428, 11.9996], [10.2343, -0.9457, 13.0473], [8.1437, -2.725, 13.7814], [1.9945, 1.8807, 13.9383], [8.1012, -6.3553, 15.637], [8.0752, -3.78, 16.2257], [12.267, -4.5708, 10.1835], [6.1235, -0.005, 10.1477], [6.1225, 2.7375, 11.0964], [4.0702, 0.9332, 12.0669], [6.127, 5.4973, 12.0614], [14.335, -0.9282, 12.9908], [12.2597, -2.8118, 14.0471], [6.1523, 1.883, 13.9186], [6.2196, 4.6123, 14.7184], [1.9856, 4.629, 14.7088], [14.3064, -1.967, 15.6199], [8.171, 4.578, 10.1507], [10.2265, -0.0136, 10.162], [10.2229, 2.7193, 11.0622], [8.165, 0.9127, 12.0368], [10.2244, 5.507, 12.0364], [2.0334, -0.9024, 13.0073], [8.1969, 6.3683, 13.9608], [10.2173, 1.7877, 13.8853], [10.2142, 4.6036, 14.8116], [8.2441, 2.7844, 15.5696], [2.0578, -1.918, 15.6248], [4.082, -4.5562, 10.1523], [14.3023, -0.0157, 10.1529], [6.1215, -6.4059, 11.0611], [12.2663, 0.8977, 12.0291], [6.1075, -3.6248, 11.9997], [6.1224, -0.9196, 12.9815], [4.0777, -2.7829, 13.9619], [14.2984, 1.8625, 13.9071], [6.0425, -4.5819, 14.6938], [12.1361, 2.7689, 15.5653], [6.1221, -1.9661, 15.6456], [8.1757, -1.8182, 11.0986], [8.1305, -5.4381, 12.8216], [8.1494, -9.1304, 14.8954], [12.2646, -1.8379, 11.1453], [4.0646, 3.6638, 12.946], [4.1039, 0.0119, 14.8586], [8.1852, 7.3086, 11.1094], [8.2173, 3.6761, 12.8172], [8.1439, -0.0085, 14.8439], [4.08, -1.8123, 11.1309], [12.2467, 3.6606, 12.8327], [12.3267, -0.0116, 14.8462]]}}}, {"form": 2, "energy, eV": {"r²SCAN": 0.0, "PBEsol": 0.0, "RPBE": 0.0}, "in r²SCAN": {"parts": [{"part": "Al vacancy", "site's depth under the top": 0.1}], "its vibrations' entropy over form 1's, in k": 1.3, "its share of these defects at 300 °C": 0.31}}, {"form": 3, "energy, eV": {"r²SCAN": 0.03, "PBEsol": 0.09, "RPBE": 0.05}, "in r²SCAN": {"parts": [{"part": "Al vacancy", "site's depth under the top": 0.1}, {"part": "Al vacancy", "site's depth under the top": 0.1}, {"part": "Al adatom", "height over the top": 0.58, "straight beneath": "Sc, 8.8 down", "neighbours": {"Al": "1 at 2.62, 2 at 2.68, 2 at 2.73"}}], "the parts' distances from each other": [4.09, 2.84, 5.01], "its vibrations' entropy over form 1's, in k": 0.5, "its share of these defects at 300 °C": 0.15}}, {"form": 4, "energy, eV": {"r²SCAN": 0.05, "PBEsol": 0.15, "RPBE": 0.06}, "in r²SCAN": {"parts": [{"part": "Al vacancy", "site's depth under the top": 0.0}], "other atoms far off any site, with that distance": [["Al", 2.07]], "its vibrations' entropy over form 1's, in k": 1.1, "its share of these defects at 300 °C": 0.18}}, {"form": 5, "energy, eV": {"r²SCAN": 0.06, "PBEsol": 0.03, "RPBE": 0.05}, "in r²SCAN": {"parts": [{"part": "Al vacancy", "site's depth under the top": 0.0}], "its vibrations' entropy over form 1's, in k": 1.1, "its share of these defects at 300 °C": 0.09}}, {"form": 6, "energy, eV": {"r²SCAN": 0.08, "PBEsol": 0.17, "RPBE": 0.08}, "in r²SCAN": {"parts": [{"part": "Al vacancy", "site's depth under the top": 0.0}], "other atoms far off any site, with that distance": [["Al", 2.01]], "its vibrations' entropy over form 1's, in k": 1.1, "its share of these defects at 300 °C": 0.1}}, {"form": 7, "energy, eV": {"r²SCAN": 0.17, "PBEsol": 0.29, "RPBE": 0.16}, "in r²SCAN": {"parts": [{"part": "Al vacancy", "site's depth under the top": 0.0}], "other atoms far off any site, with that distance": [["Al", 1.98]]}}, {"form": 8, "energy, eV": {"r²SCAN": 0.33, "PBEsol": 0.39, "RPBE": 0.31}, "in r²SCAN": {"parts": [{"part": "Al vacancy", "site's depth under the top": 0.1}, {"part": "Al vacancy", "site's depth under the top": 0.0}, {"part": "Al adatom", "height over the top": 0.46, "straight beneath": "Sc, 8.7 down", "neighbours": {"Al": "3 at 2.62, 1 at 2.71"}}], "the parts' distances from each other": [4.8, 2.46, 2.9]}}], "hops, with energies likewise": [{"hop": 1, "from form": 7, "to form": 5, "moves": ["Al goes 2.0 Å, from off the sites to Al's site"], "saddle, eV": {"r²SCAN": 0.29, "PBEsol": 0.28, "RPBE": 0.24}}, {"hop": 2, "from form": 5, "to form": 8, "moves": ["Al goes 2.43 Å, from Al's site to off the sites"], "saddle, eV": {"r²SCAN": 0.54, "PBEsol": 0.53, "RPBE": 0.48}}, {"hop": 3, "from form": 2, "to form": 2, "moves": ["Al goes 4.23 Å, from Al's site to Al's site"], "saddle, eV": {"r²SCAN": 0.57, "PBEsol": 0.65, "RPBE": 0.5}, "r²SCAN Vineyard prefactor from form 1, THz": 28.0}, {"hop": 4, "from form": 2, "to form": 8, "moves": ["Al goes 2.9 Å, from Al's site to off the sites"], "saddle, eV": {"r²SCAN": 0.75, "PBEsol": 0.71, "RPBE": 0.65}, "r²SCAN Vineyard prefactor from form 1, THz": 26.0}, {"hop": 5, "from form": 2, "to form": 7, "moves": ["Al goes 4.29 Å, from Al's site to off the sites"], "saddle, eV": {"r²SCAN": 1.49, "PBEsol": 1.46, "RPBE": 1.34}, "r²SCAN Vineyard prefactor from form 1, THz": 61.0}], "directions": {"along [001]": {"the hops in one period of r²SCAN's route, each in some orientation and sense": [3], "limiting hop": {"r²SCAN": 3, "PBEsol": 3, "RPBE": 3}, "migration barrier, eV": {"r²SCAN": 0.57, "PBEsol": 0.65, "RPBE": 0.5, "spread": "0.15 eV, or 27% of their mean size"}, "each method's limiting saddle over the plain Al vacancy on (210), eV": {"r²SCAN": 0.56, "PBEsol": 0.65, "RPBE": 0.5}, "rates": {"r²SCAN unstable mode, i THz": 1.3, "r²SCAN Vineyard prefactor from form 1, in the fixed cell, THz": 28.0, "prefactor in a method with another limiting hop or lowest form, from r²SCAN's vibrations of those, as used, THz": {"PBEsol": 7.4}, "log10 of the passages over one such saddle each way, per second, over the number of defects in the lowest form": {"100 °C": {"r²SCAN": 5.8, "PBEsol": 4.1, "RPBE": 6.8, "spread": 2.7}, "300 °C": {"r²SCAN": 8.5, "PBEsol": 7.2, "RPBE": 9.1, "spread": 1.9}, "400 °C": {"r²SCAN": 9.2, "PBEsol": 8.0, "RPBE": 9.7, "spread": 1.7}}}, "log10 of the defect's own diffusion coefficient at 300 °C, in cm²/s": {"r²SCAN": -7.4, "PBEsol": -7.8, "RPBE": -6.7}, "limiting saddle, in r²SCAN": {"moving atoms": [{"element": "Al", "off the straight line": 0.54, "neighbours": {"Al": "1 at 2.52, 1 at 2.57", "Sc": "2 at 3.20"}, "Bader charge": 0.01}], "structure": {"elements, in order": "Al24Sc8Al43Sc12", "positions": [[8.1733, -6.3966, 6.5], [10.2166, -1.8276, 6.5], [2.0433, 0.9138, 7.4138], [8.1733, -0.9138, 8.3276], [10.2166, -5.4828, 8.3276], [10.2166, -2.7414, 9.2414], [4.0866, 2.7414, 6.5], [14.3032, -1.8276, 6.5], [6.13, 0.9138, 7.4138], [12.2599, -0.9138, 8.3276], [6.13, 3.6552, 8.3276], [6.13, 6.3966, 9.2414], [8.1733, 2.7414, 6.5], [2.0433, -1.8276, 6.5], [10.2166, 0.9138, 7.4138], [8.1733, 8.2242, 8.3276], [10.2166, 3.6552, 8.3276], [10.2166, 6.3966, 9.2414], [12.2599, 2.7414, 6.5], [6.13, -1.8276, 6.5], [14.3032, 0.9138, 7.4138], [4.0866, -0.9138, 8.3276], [6.13, -5.4828, 8.3276], [6.13, -2.7414, 9.2414], [8.1733, -3.6552, 7.4138], [8.1733, -7.3104, 9.2414], [12.2599, -3.6552, 7.4138], [4.0866, 1.8276, 9.2414], [8.1733, 5.4828, 7.4138], [8.1733, 1.8276, 9.2414], [4.0866, -3.6552, 7.4138], [12.2599, 1.8276, 9.2414], [8.1757, -4.5614, 10.1986], [2.0433, -0.0037, 10.1623], [10.2166, -6.3537, 11.0446], [8.1125, -8.2339, 12.0187], [10.2166, -3.6318, 12.0888], [10.2166, -0.8872, 13.0238], [8.147, -2.7727, 14.069], [2.0433, 1.7081, 13.5165], [10.2167, -4.3915, 14.8413], [10.2166, -1.8316, 15.6458], [12.2574, -4.5614, 10.1986], [6.1385, -0.0073, 10.155], [6.1217, 2.7482, 11.092], [4.1474, 0.9041, 12.0187], [6.1146, 5.5054, 12.0455], [14.3123, -0.9099, 13.028], [12.2862, -2.7727, 14.069], [6.1561, 1.8969, 13.9444], [6.2098, 4.6746, 14.7369], [2.0432, 2.4172, 15.9345], [14.3708, -1.8624, 15.6511], [8.1616, 4.5781, 10.1481], [10.2166, -0.0072, 10.1601], [10.2166, 2.7254, 11.0723], [8.158, 0.925, 12.0614], [10.2166, 5.5196, 12.0153], [2.0433, -0.9537, 12.956], [8.1873, 6.4116, 13.9478], [10.2167, 1.881, 13.9076], [10.2167, 4.6473, 14.7769], [8.2349, 2.8571, 15.5938], [2.0434, -1.9002, 15.6019], [4.0984, -4.5599, 10.1481], [14.2947, -0.0073, 10.1549], [6.1383, -6.3898, 11.092], [12.2752, 0.925, 12.0614], [6.1454, -3.6326, 12.0456], [6.1208, -0.9099, 13.028], [4.0728, -2.7263, 13.9477], [14.2771, 1.8969, 13.9444], [6.0502, -4.4633, 14.7369], [12.1986, 2.8571, 15.5939], [6.0624, -1.8625, 15.6511], [8.1759, -1.8198, 11.1413], [8.1902, -5.4927, 12.9745], [8.2543, -9.022, 14.887], [12.2573, -1.8198, 11.1412], [4.0698, 3.6453, 12.9745], [4.0056, 0.116, 14.887], [8.1598, 7.3054, 11.091], [8.1979, 3.712, 12.8245], [8.1686, 0.0427, 14.909], [4.1002, -1.8325, 11.091], [12.2354, 3.7121, 12.8244], [12.2646, 0.0428, 14.909]]}}}, "across [001]": {"the hops in one period of r²SCAN's route, each in some orientation and sense": [5, 1, 2, 4], "limiting hop": {"r²SCAN": 5, "PBEsol": 5, "RPBE": 5}, "migration barrier, eV": {"r²SCAN": 1.49, "PBEsol": 1.46, "RPBE": 1.34, "spread": "0.15 eV, or 11% of their mean size"}, "each method's limiting saddle over the plain Al vacancy on (210), eV": {"r²SCAN": 1.48, "PBEsol": 1.46, "RPBE": 1.34}, "rates": {"r²SCAN unstable mode, i THz": 3.7, "r²SCAN Vineyard prefactor from form 1, in the fixed cell, THz": 61.0, "prefactor in a method with another limiting hop or lowest form, from r²SCAN's vibrations of those, as used, THz": {"PBEsol": 16.0}, "log10 of the passages over one such saddle each way, per second, over the number of defects in the lowest form": {"100 °C": {"r²SCAN": -6.3, "PBEsol": -6.5, "RPBE": -4.3, "spread": 2.2}, "300 °C": {"r²SCAN": 0.7, "PBEsol": 0.4, "RPBE": 2.0, "spread": 1.6}, "400 °C": {"r²SCAN": 2.6, "PBEsol": 2.3, "RPBE": 3.8, "spread": 1.5}}}, "log10 of the defect's own diffusion coefficient at 300 °C, in cm²/s": {"r²SCAN": -14.1, "PBEsol": -13.7, "RPBE": -12.8}, "limiting saddle, in r²SCAN": {"moving atoms": [{"element": "Al", "off the straight line": 0.45, "neighbours": {"Sc": "1 at 2.71, 1 at 2.76", "Al": "1 at 2.93, 1 at 3.12"}, "Bader charge": -0.26, "moment": 0.31}], "structure": {"elements, in order": "Al24Sc8Al43Sc12", "positions": [[8.1733, -6.3966, 6.5], [10.2166, -1.8276, 6.5], [2.0433, 0.9138, 7.4138], [8.1733, -0.9138, 8.3276], [10.2166, -5.4828, 8.3276], [10.2166, -2.7414, 9.2414], [4.0866, 2.7414, 6.5], [14.3032, -1.8276, 6.5], [6.13, 0.9138, 7.4138], [12.2599, -0.9138, 8.3276], [6.13, 3.6552, 8.3276], [6.13, 6.3966, 9.2414], [8.1733, 2.7414, 6.5], [2.0433, -1.8276, 6.5], [10.2166, 0.9138, 7.4138], [8.1733, 8.2242, 8.3276], [10.2166, 3.6552, 8.3276], [10.2166, 6.3966, 9.2414], [12.2599, 2.7414, 6.5], [6.13, -1.8276, 6.5], [14.3032, 0.9138, 7.4138], [4.0866, -0.9138, 8.3276], [6.13, -5.4828, 8.3276], [6.13, -2.7414, 9.2414], [8.1733, -3.6552, 7.4138], [8.1733, -7.3104, 9.2414], [12.2599, -3.6552, 7.4138], [4.0866, 1.8276, 9.2414], [8.1733, 5.4828, 7.4138], [8.1733, 1.8276, 9.2414], [4.0866, -3.6552, 7.4138], [12.2599, 1.8276, 9.2414], [8.1685, -4.5801, 10.1805], [2.0458, -0.0151, 10.1561], [10.2224, -6.3977, 11.0772], [8.1728, -8.232, 12.051], [10.2047, -3.6493, 12.0437], [10.1234, -0.9632, 12.9452], [8.1375, -2.8634, 14.0123], [2.1672, 1.9175, 13.8411], [10.2556, -4.5573, 14.715], [10.1543, -2.0144, 15.6218], [12.2545, -4.5504, 10.1469], [6.134, -0.0079, 10.1503], [6.1401, 2.7297, 11.0632], [4.1181, 0.9177, 12.0373], [6.139, 5.5406, 12.0634], [14.2991, -0.9478, 13.1951], [12.2466, -2.7645, 14.0052], [6.1482, 1.8668, 13.9002], [6.1432, 4.5591, 14.7536], [4.1719, 2.8483, 15.5865], [14.2492, -0.1485, 16.2085], [8.1791, 4.5921, 10.1517], [10.2058, -0.0206, 10.1523], [10.2041, 2.7343, 11.0687], [8.1471, 0.9056, 12.0322], [10.2222, 5.5147, 12.0562], [2.1246, -0.9301, 12.9599], [8.1967, 6.3951, 14.0331], [10.1175, 1.9114, 13.8669], [10.2269, 4.591, 14.7969], [8.1576, 2.8793, 15.5806], [2.0993, -1.9526, 15.6102], [4.0887, -4.5682, 10.1554], [14.3065, -0.0108, 10.1743], [6.1307, -6.4218, 11.0803], [12.2584, 0.9063, 12.0294], [6.1259, -3.6713, 12.0386], [6.1326, -0.9427, 13.0088], [4.0934, -2.793, 13.9295], [14.2843, 1.7819, 14.002], [6.0554, -4.5506, 14.7247], [12.1538, 2.7177, 15.5873], [6.1196, -1.9845, 15.647], [8.1469, -1.8483, 11.1053], [8.1584, -5.5383, 12.9182], [8.4517, -9.0352, 14.8272], [12.2658, -1.8235, 11.1514], [4.1398, 3.7129, 12.8083], [4.1175, -0.0006, 14.8965], [8.1698, 7.3173, 11.1619], [8.1596, 3.712, 12.8274], [8.17, -0.0221, 14.899], [4.1049, -1.8325, 11.0902], [12.2456, 3.6403, 12.8436], [11.9536, 0.0213, 14.7728]]}}}}, "for reference, copper's vacancy on (111), calculated alike": {"migration barrier, eV": {"r²SCAN": 0.74, "PBEsol": 0.75, "RPBE": 0.63}, "activation energy, with its formation, eV": {"r²SCAN": 1.61, "PBEsol": 1.68, "RPBE": 1.35}}, "doubts": ["In r²SCAN the Al vacancy on (210) forms for under 0.15 eV, so in equilibrium this face wouldn't stay as it was cut.", "Some of these results are doubtful; see the notes after them."], "notes_on_the_results": {"doubts": ["On the potential it also had a lower form that was too wide, deep or tangled to be followed.", "The search found other magnetic states, lower by up to 0.10 eV in r²SCAN and 0.03 eV in RPBE. Their energies are used, but their structures weren't relaxed again. r²SCAN tends to overstate metals' magnetism.", "In r²SCAN the Al adatom on (210) forms for under 0.15 eV, so in equilibrium this face wouldn't stay as it was cut.", "In r²SCAN the Sc adatom on (210) forms for under 0.15 eV, so in equilibrium this face wouldn't stay as it was cut."]}, "run_times": ["r²SCAN relaxation of the crystal, and its stresses in each functional, in the DFT code (4 atoms): 18 s on 16 vCPUs (AMD EPYC).", "r²SCAN relaxation of the clean face in the DFT code (22 atoms): 18 s on 16 vCPUs (AMD EPYC).", "r²SCAN relaxation (88 atoms): 27 s on 16 vCPUs (Intel Xeon 6975P-C).", "r²SCAN single point, with a search for lower electronic states, in the DFT code, 14 runs (87 to 88 atoms): 162 to 581 s each on 16 vCPUs (AMD EPYC, Intel Xeon, Intel Xeon 6975P-C, Intel Xeon Platinum 8488C).", "PBEsol single point, with a search for lower electronic states, in the DFT code (88 atoms): 16 s on one H100.", "RPBE single point, with a search for lower electronic states, in the DFT code (88 atoms): 15 s on one H100.", "r²SCAN vibrations in the DFT code (88 atoms): 45 s on one H100.", "search for forms and paths on a learned potential (87 atoms): 1,000 s on 16 vCPUs (AMD EPYC).", "r²SCAN single points on proposed structures in the DFT code, 4 runs (87 atoms): 10 to 14 s each on one H100.", "r²SCAN relaxation, 8 runs (87 atoms): 9 to 10 s each on one H100.", "r²SCAN climbing-image elastic band in the DFT code, 6 runs (87 atoms): 15 to 36 s each on one H100.", "PBEsol single point, with a search for lower electronic states, in the DFT code, 13 runs (87 atoms): 73 to 412 s each on 16 vCPUs (AMD EPYC, Intel Xeon, Intel Xeon 6975P-C, Intel Xeon Platinum 8488C).", "RPBE single point, with a search for lower electronic states, in the DFT code, 13 runs (87 atoms): 73 to 331 s each on 16 vCPUs (AMD EPYC, Intel Xeon, Intel Xeon 6975P-C).", "r²SCAN vibrations, for some of the atoms, in the DFT code, 11 runs (87 atoms): 45 to 70 s each on one H100."]}